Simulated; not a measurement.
{"formula": "Ag2HgSiSe4", "space_group": "I-42m", "property": "surface energy and band edges", "of": {"face": "(1 0 3)", "terminations": ["Se, with Si at 0.43 Å beneath it as cut", "Ag, with Se at 0.59 Å beneath it as cut"]}, "method": {"name": "r²SCAN+rVV10 on a slab, with HSE06 for the band edges that are marked so", "program": "dft", "known_error": "In our tests on ten faces, ionisation energies were on average 0.4 eV off in HSE06 and 0.8 in r²SCAN, and up to 1.1 and 1.7 too low (MgO), and seven faces' affinities 0.3 and 0.4 eV off on average, and up to 0.9 and 1.2; the surface energy is untested."}, "notes": ["The cut breaks 6.5 Ag–Se (2.62 Å), 1.6 Hg–Se (2.70 Å) and 1.6 Si–Se (2.29 Å) bonds per nm², for the two new faces together.", "The slab's two sides differ, so its energy and stress are their means, and any pair of numbers is in the order of the terminations.", "The slab is bare and stoichiometric. A learned potential (PET-OMat) chose its cut and starting positions, from which r²SCAN+rVV10 relaxed it, with its middle held. A reconstruction may have been missed.", "The remaining notes are on the crystal's structure and ground state.", "The ground state's two gaps alone don't show whether spin–orbit coupling has inverted the bands.", "r²SCAN+rVV10 puts Cu's and Ag's filled d levels too high, so such a compound's gap is typically 0.6 to 1.1 eV too narrow, and can close."], "caution": "Some of these results are doubtful; see the notes after them.", "structure": {"cell": {"a": 5.823, "c": 11.99}, "sites": [["Ag", "4d", 0, 0.5, 0.25], ["Hg", "2a", 0, 0, 0], ["Si", "2b", 0, 0, 0.5], ["Se", "8i", 0.2201, 0.2201, 0.3835]], "relaxed_in": "r²SCAN+rVV10", "starting_structure": "a calculated one, made by putting other elements into a structure from the Materials Project or the Crystallography Open Database and relaxing it with the learned potential PET-OMat", "slab": {"atoms": 48, "thickness_A": 19.8, "surface_cell": {"a": 5.82, "b": 10.99, "gamma": 105.4}}}, "values": {"mean_surface_energy_J_per_m2": 0.43, "ionisation_energy_eV": [5.61, 5.53], "electron_affinity_eV": [5.3, 5.22], "ionisation_energy_hse06_eV": [5.97, 5.9], "electron_affinity_hse06_eV": [5.03, 4.97], "mean_tensile_surface_stress_averaged_over_directions_N_per_m": 0.3, "outer_atoms_move_out_from_slab_middle_A": [{"Se": -0.31}, {"Ag": -0.98}]}, "ground_state": {"method": "r²SCAN+rVV10", "program": "dft", "energy_above_hull_meV_per_atom": 29, "magnetic_order": "none"}, "notes_on_the_results": {"notes": ["Relaxing moves Ag atoms by up to 1.3 Å, so the values are of a face that has rearranged, and may no longer end as it was cut.", "The values leave out spin–orbit coupling, which takes the crystal's gap from 0.31 to 0.31 eV, and can move both band edges. If it inverts the bands, the real face may have states that cross the gap.", "Another cut of this face, which the learned potential puts about as low or lower, wasn't calculated to the end or failed a check."]}, "run_times": {"this_property": ["The learned potential PET-OMat, first guess at the structure, which DFT may not use (8 atoms): 9 s on 4 vCPUs (AMD EPYC).", "The learned potential PET-OMat, screening and relaxations of candidate slabs, 3 runs (at most 128 atoms): from 74 s (1 face) to 6.5 min (13 faces) on 16 vCPUs, summing to 11 min.", "r²SCAN+rVV10 relaxation in a fixed cell, 6 runs (cell with vacuum): from 32 s (32 atoms, 16 k-points, 5 steps) to 3.3 min (48 atoms, 12 k-points, 11 steps) on 16 vCPUs (AMD EPYC), summing to 11 min.", "r²SCAN+rVV10 single point, 16 runs: from 16 s (32 atoms, 6 k-points, cell with vacuum) to 6.5 min (96 atoms, 25 k-points, cell with vacuum) on 16 vCPUs (AMD EPYC), summing to 23 min.", "r²SCAN+rVV10 single point, 4 runs: from 20 s (8 atoms, 150 k-points) to 49 s (16 atoms, 105 k-points) on 4 vCPUs (AMD EPYC), summing to 2.0 min.", "r²SCAN+rVV10 single point with band energies, 2 runs (cell with vacuum): 46 s (32 atoms, 25 k-points, bands at 28 k-points) and 2.3 min (48 atoms, 15 k-points, bands at 22 k-points) on 16 vCPUs (AMD EPYC).", "r²SCAN+rVV10 single point with band energies, 2 runs (8 atoms, bands at 1 k-point): 9 s (5×5×5 k-mesh) and 10 s (75 k-points) on 4 vCPUs (AMD EPYC).", "HSE06 single point with band energies (8 atoms, 75 k-points, bands at 2 k-points): 50 s on 16 vCPUs (AMD EPYC).", "HSE06 single point, 3 runs: from 35 s (8 atoms, 75 k-points) to 16 min (32 atoms, 6 k-points, cell with vacuum) on 16 vCPUs (AMD EPYC), summing to 22 min.", "Together these used 19 vCPU-hours.", "These runs were for 5 cuts of its faces together."]}}